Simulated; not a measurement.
{"formula": "Ba2CrNpO6", "space_group": "Fm-3m", "property": "Mössbauer parameters", "of": {"nucleus": "237Np"}, "method": {"name": "r²SCAN", "program": "dft", "known_error": "In our tests its isomer shifts missed 6 measured ones by 6 mm/s on average, of a range of 92."}, "notes": ["The parameters are for atoms at rest. They are calculated with harder PAW data than usual. Velocities are for the γ ray of 59.54 keV. They are calculated without the U, on the structure and in the magnetic order that r²SCAN+U gave. The coupling is eQVzz, for the ground level's tabulated quadrupole moment Q of +3886 mb (Stone, IAEA, INDC(NDS)-0833, 2021).", "The isomer shift is against NpAl₂, from the density at the nucleus by a straight line that is fitted to the measured shifts of 6 sites. So few sites, of which only one is in a metal, make the known error itself unsure. The one of Np(VI) was missed by 16 mm/s when it was left out of the fit. We haven't compared this nucleus's calculated couplings with measured ones.", "Spin–orbit coupling is left out, which can move the gradients at and beside Np. In our tests it moved some heavy elements' by next to nothing, and Bi's in Bi₂Se₃ by over half.", "The gradients are those of the magnetic state, whose order, uneven filling of the orbitals or slight distortion can give a site a gradient or an asymmetry that the structure's symmetry forbids.", "The remaining notes are on the crystal's structure and ground state.", "The ground state's moments on neptunium are the spins alone, without the orbital moments that spin–orbit coupling brings. The real moments on neptunium, and their order, may be quite different, or they may vanish.", "In our tests on oxides, the gap in r²SCAN with a U missed measured ones by 0.5 eV on average, and was about as often too wide as too narrow.", "With spin–orbit coupling a gap in r²SCAN+U is usually too narrow, so it needn't be nearer the real one than the gap without.", "r²SCAN+U can choose the wrong magnetic order, or give one to a crystal that really has none."], "caution": "The crystal's structure or ground state is in some doubt; see the notes after the results.", "structure": {"cell": {"a": 8.305}, "sites": [["Ba", "8c", 0.25, 0.25, 0.25], ["Cr", "4a", 0, 0, 0], ["Np", "4b", 0.5, 0.5, 0.5], ["O", "24e", 0.2427, 0, 0]], "relaxed_in": "r²SCAN+U (U = 1 eV on Cr and 1 eV on Np)", "starting_structure": "a calculated one from the Alexandria database"}, "values": {"sites": {"Np": {"isomer_shift_mm_per_s": -38, "quadrupole_coupling_mm_per_s": null}}}, "ground_state": {"method": "r²SCAN+U", "program": "dft", "energy_above_hull_meV_per_atom": 0, "magnetic_order": "ferrimagnetic"}, "notes_on_the_results": {"notes": ["At Np the calculation gives a quadrupole coupling eQVzz of +19.29 mm/s, from Vzz = +9.86 along ⟨111⟩ and η = 0, with Vzz in 10²¹ V/m².", "No quadrupole coupling is given as a value, since the f shell may be partly filled, and this calculation can't be relied on for which of its orbitals are filled.", "No hyperfine field is given, since at Np it usually comes mostly from the 5f electrons' orbital moment, which needs spin–orbit coupling.", "The structure's symmetry would allow no gradient at Np, but the ordered orbitals break that symmetry.", "The remaining notes are on the crystal's structure and ground state.", "An order of the f orbitals strains the crystal by up to 0.4%, which is averaged out in the structure that is given.", "The electrons with a U may settle in several states, and this is the lowest that a search found in this cell."]}, "run_times": {"this_property": ["r²SCAN single point, 2 runs (10 atoms, spin-polarised): 18 s (4×4×4 k-mesh) and 64 s (320 k-points) on 4 vCPUs (Intel Xeon).", "r²SCAN single point with electric field gradients (10 atoms, 320 k-points, spin-polarised, 800 eV cutoff): 81 s on 4 vCPUs (Intel Xeon).", "Together these used 11 vCPU-minutes."]}}